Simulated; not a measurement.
{"formula": "ZnGeTeO6", "space_group": "P-31c", "property": "refractive index and optical absorption", "method": {"name": "r²SCAN by independent particles, moved to HSE06's gap, without excitons, local fields, phonons or spin–orbit coupling", "program": "dft", "known_error": "In our tests on 54 crystals with direct gaps over 1.2 eV, it missed the refractive index measured below the gap by 3% on average, while Abbe numbers were about a quarter too high, and absorption near the edge was often only half the measured."}, "notes": ["If p, d or f levels of Te form a band edge, spin–orbit coupling mixes them, which can shrink the spread between polarisations.", "The onsets share the error of HSE06's gap. In our tests on 31 oxides and halides of Zn, Cd, Ga, In, Ge, Sn or Sb, HSE06's gap was nearly always narrower than the measured one, by 0.55 eV on average.", "The remaining notes are on the crystal's structure and ground state.", "The gap in r²SCAN is typically 20 to 30% too narrow, by our tests."], "values": {"refractive_index_at_long_wavelengths": 1.92, "electronic_permittivity": 3.7, "refractive_index_at_589_nm": 1.95, "refractive_index_at_589_nm_by_polarisation": {"across c": 1.98, "along c": 1.9}, "birefringence_at_long_wavelengths": 0.073, "birefringence_at_589_nm": 0.074, "abbe_number": 41, "onset_of_direct_absorption_at_1_per_μm_eV": 4.17, "onset_above_band_gap_eV": 0.22, "onset_of_direct_absorption_at_10_per_μm_eV": 5.56, "direct_absorption_at_589_nm_per_μm": 0, "efficiency_of_an_ideal_solar_cell_0.5_μm_thick_by_direct_absorption_percent": 0.0}, "structure": {"cell": {"a": 4.982, "c": 9.026}, "sites": [["Zn", "2b", 0, 0, 0], ["Ge", "2c", "1/3", "2/3", 0.25], ["Te", "2d", "2/3", "1/3", 0.25], ["O", "12i", -0.0048, 0.355, 0.6347]], "relaxed_in": "r²SCAN", "starting_structure": "a guess, made by putting other elements into a known structure and scaling its cell"}, "ground_state": {"method": "r²SCAN", "program": "dft", "energy_above_hull_meV_per_atom": 9, "magnetic_order": "none"}, "notes_on_the_results": {"notes": ["Every transition is moved up by 1.18 eV, which makes the least direct gap 4.09 eV, as in HSE06. The band gap in HSE06 is 3.95 eV, and without phonons nothing is absorbed between the two.", "The transition across r²SCAN's least direct gap, at Γ, is allowed: its Kane energy 2|p|²/m is 1.7 eV, as a mean over polarisations (0.01 across c and 5.2 along c). That is summed over the 3 transitions within about 0.03 eV of the lowest.", "Some polarisation reaches 1 per μm at 4.12 eV, and at 4.58 eV all of them do, a spread of 0.46 eV. By axis, it is first reached at 4.58 eV across c and 4.12 eV along c.", "Up to 11 eV, the mean ε₂, smoothed, has a peak of 2.3 at 6.5 eV."]}, "run_times": {"this_property": ["HSE06 single point with band energies (18 atoms, 75 k-points, bands at 2 k-points): 78 s on 16 vCPUs (AMD EPYC).", "r²SCAN single point with independent-particle optics, 2 runs (18 atoms, 108 k-points): 14 s (1 k-point for the optics, 27 empty bands) and 10 min (47 empty bands) on 4 vCPUs (Intel Xeon).", "Together these used 62 vCPU-minutes."]}}